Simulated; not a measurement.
{"formula": "La3AlO6", "space_group": "Cmc2_1", "property": "Seebeck coefficient against doping and temperature", "of": {"carriers": "electrons"}, "method": {"name": "Boltzmann equation at a constant relaxation time, on r²SCAN's bands with spin–orbit coupling", "program": "The DFT code and BoltzTraP2 26.3.1"}, "notes": ["BoltzTraP2 interpolated the bands from 68 k-points that symmetry leaves distinct, and misses further points near the edges by about 3 meV.", "Each mass is that of one parabolic band with as many electrons and the same conductivity or Seebeck coefficient.", "The values without an axis are for grains of all orientations side by side.", "While one sign of carrier conducts, the coefficient depends on how the relaxation time changes with energy, and not on its length. The second set of values has scattering in proportion to the density of states, which in doped crystals missed measurements by more, nearly always falling short, and sometimes had the wrong sign.", "The highest power factor is sought among the dopings of 10¹⁷ to 10²¹ per cm³ that give the coefficient the carriers' own sign, and leave the Fermi level within 0.5 eV of the gap.", "Doping only moves the Fermi level in the static crystal's bands, which is crude at 10²¹ per cm³. Phonon drag and polarons are left out, and whether the crystal can be so doped or so heated isn't calculated.", "The remaining notes are on the crystal's structure and ground state.", "The gap in r²SCAN is typically 20 to 30% too narrow, by our tests."], "caution": "Some of these results are doubtful; see the notes after them.", "values": {"net_doping_per_cm3": [1e+18, 1e+19, 1e+20, 1e+21], "seebeck_coefficient_microvolt_per_K": {"300 K": [-606, -410, -232, -103], "600 K": [-729, -531, -335, -152], "900 K": [-774, -575, -378, -184]}, "seebeck_coefficient_with_scattering_by_density_of_states_microvolt_per_K": {"300 K": [-494, -298, -115, -23], "600 K": [-632, -434, -241, -91], "900 K": [-706, -508, -312, -137]}, "seebeck_coefficient_by_axis_microvolt_per_K": {"a": {"300 K": [-620, -423, -242, -88], "600 K": [-707, -509, -311, -114], "900 K": [-736, -537, -338, -136]}, "b": {"300 K": [-551, -354, -168, -36], "600 K": [-682, -484, -290, -136], "900 K": [-771, -573, -377, -207]}, "c": {"300 K": [-632, -437, -270, -170], "600 K": [-794, -596, -401, -213], "900 K": [-823, -625, -427, -227]}}, "conductivity_over_relaxation_time_1e18_per_ohm_m_s": {"300 K": [0.01, 0.1, 0.9, 5.7], "600 K": [0.0057, 0.057, 0.55, 4.5], "900 K": [0.0042, 0.042, 0.41, 3.6]}, "conductivity_over_relaxation_time_by_axis_1e18_per_ohm_m_s": {"a": {"300 K": [0.018, 0.18, 1.6, 11], "600 K": [0.0097, 0.096, 0.93, 7.1], "900 K": [0.0062, 0.062, 0.6, 4.8]}, "b": {"300 K": [0.0071, 0.069, 0.55, 1.7], "600 K": [0.0024, 0.024, 0.22, 1.4], "900 K": [0.0016, 0.016, 0.15, 1.3]}, "c": {"300 K": [0.0058, 0.057, 0.51, 4.4], "600 K": [0.0049, 0.049, 0.49, 4.9], "900 K": [0.0048, 0.048, 0.48, 4.8]}}, "fermi_level_above_the_conduction_band_bottom_eV": {"300 K": [-0.11, -0.05, 0.01, 0.1], "600 K": [-0.31, -0.19, -0.07, 0.06], "900 K": [-0.53, -0.35, -0.17, 0.02]}, "conductivity_mass_in_electron_masses": {"300 K": [2.7, 2.8, 3.1, 4.9], "600 K": [5.0, 5.0, 5.1, 6.3], "900 K": [6.7, 6.7, 6.8, 7.8]}, "seebeck_mass_in_electron_masses": {"300 K": [2.4, 2.4, 2.7, 3.7], "600 K": [3.1, 3.1, 3.1, 3.1], "900 K": [2.9, 2.9, 2.9, 2.8]}, "highest_power_factor_over_relaxation_time_1e10_W_per_m_K2_s": {"300 K": 6.7, "600 K": 11, "900 K": 12}, "doping_at_that_power_factor_per_cm3": {"300 K": 6e+20, "600 K": 7e+20, "900 K": 1e+21}, "seebeck_coefficient_at_that_power_factor_microvolt_per_K": {"300 K": -134, "600 K": -179, "900 K": -187}, "gap_of_these_bands_eV": 4.72}, "structure": {"cell": {"a": 9.367, "b": 11.782, "c": 5.637}, "sites": [["La", "4a", 0, 0.1062, 0], ["La", "8b", 0.1929, 0.3924, 0.0357], ["Al", "4a", 0, 0.307, 0.5763], ["O", "4a", 0, 0.2875, 0.2642], ["O", "4a", 0, 0.4487, 0.6876], ["O", "8b", 0.147, 0.2418, 0.726], ["O", "8b", 0.159, 0.0107, 0.2715]], "relaxed_in": "r²SCAN", "starting_structure": "a calculated one from the Materials Project"}, "ground_state": {"method": "r²SCAN", "program": "dft", "energy_above_hull_meV_per_atom": 23, "magnetic_order": "none"}, "notes_on_the_results": {"notes": ["The bands have a gap of 4.72 eV, against a gap of 4.72 eV without spin–orbit coupling. r²SCAN puts empty f bands too low and filled ones too high, so these results would be unreliable if the narrow f bands of La lay near a band edge, which this calculation doesn't tell.", "Within 0.3 eV of their bottom, the conduction bands have minima at Γ (one valley), at the zone-boundary point k = (0, 1, 0) (one valley, 0.08 eV higher) and at the zone-boundary point k = (0, 1, 0) (one valley, 0.27 eV higher). Here k is in the reciprocal axes of the conventional cell. Valleys with a barrier of under 15 meV between them count as one."], "on_the_method": {"known_error": "In our only tests with gaps over 1 eV in r²SCAN, on three oxides and TiCoSb, whose gaps reach 2.2 eV, it fell short of all 14 measured coefficients, typically by a third."}}, "run_times": {"this_property": ["r²SCAN+SOC single point with band energies, 2 runs (20 atoms, 32 k-points): 49 s (bands at 27 k-points) and 2.1 min (bands at 65 k-points) on 16 vCPUs (AMD EPYC).", "BoltzTraP2, band interpolation and Boltzmann transport (20 atoms, 66 bands, 68 irreducible k-points): 9 s on 4 vCPUs (AMD EPYC).", "BoltzTraP2, band interpolation and search for valleys (20 atoms, 66 bands, 68 irreducible k-points): 2 s on 4 vCPUs (AMD EPYC).", "Together these used 47 vCPU-minutes."]}}